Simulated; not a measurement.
{"formula": "Li3Y3PuSe8", "space_group": "R-3m", "property": "altermagnetism and spin splitting", "method": {"name": "r²SCAN+rVV10", "program": "dft", "known_error": "Its classing of a given order agreed with a second analysis for all 137 antiferromagnets in our tests, so it is as sure as the calculated order and structure."}, "notes": ["These values belong to the calculated collinear order, which may well not be the real one, and another order would have others.", "The values leave out spin–orbit coupling.", "The remaining notes are on the crystal's structure and ground state.", "A partly filled 5f shell has several states in r²SCAN, and a calculation can end in one that is up to 0.1 eV per atom above the lowest, with another gap and another ranking of the magnetic orders.", "The moments on plutonium are the spins alone, without the orbital moment, which opposes the spin and is usually as large or larger. The real moments on plutonium, and their order, may be quite different, or they may vanish. With five 5f electrons plutonium's real moment is about 1 μB at most, and with six it is zero, so a larger spin here doesn't mean a larger real moment.", "r²SCAN puts the filled 5f levels of plutonium too high and the empty ones too low, so the real gap may be much wider than r²SCAN's.", "The ground state's band edges weren't searched for again with spin–orbit coupling, so its gap with that may be too wide. The ground state's two gaps alone don't show whether spin–orbit coupling has inverted the bands.", "With spin–orbit coupling a gap in r²SCAN+rVV10 is usually too narrow, unless the bands are inverted, so it needn't be nearer the real one than the gap without.", "r²SCAN+rVV10 can choose the wrong magnetic order, or give one to a crystal that really has none."], "structure": {"cell": {"a": 8.137, "c": 19.179}, "sites": [["Li", "9d", 0.5, 0, 0.5], ["Y", "9e", 0.5, 0, 0], ["Pu", "3a", 0, 0, 0], ["Se", "6c", 0, 0, 0.2487], ["Se", "18h", 0.1648, 0.8352, 0.0833]], "relaxed_in": "r²SCAN+rVV10", "starting_structure": "a calculated one from the Alexandria database"}, "values": {"is_altermagnet": false, "largest_spin_moment_within_a_sphere_μB": 4.18}, "ground_state": {"method": "r²SCAN+rVV10", "program": "dft", "energy_above_hull_meV_per_atom": 40, "magnetic_order": "antiferromagnetic"}, "notes_on_the_results": {"notes": ["In the calculated order, spins are opposed in 1/3 of the Pu–Pu pairs at 7.93 Å and in 2/3 at 8.14 Å. The real crystal's pattern can be another.", "It isn't an altermagnet, since a translation takes one spin's atoms to the other's, which makes the two spins' bands the same at every k-point. None of the orders that were searched is one."]}}